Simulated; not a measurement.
{"formula": "La2Ag3InGa4", "space_group": "P-4m2", "property": "plasma frequency and Fermi velocity", "method": {"name": "r²SCAN", "program": "The DFT code and BoltzTraP2 26.3.1", "known_error": "In our tests on 28 metals, its plasma frequencies missed the measured ones by 13% in the median and were mostly too high, most of all in the magnets Fe and FeSn, at 1.7 and 2.6 times the measured."}, "notes": ["BoltzTraP2 interpolated the bands from 252 irreducible k-points. The sums over the Fermi surface are at 300 K, without spin–orbit coupling. The plasma frequency is Drude's, unscreened. All electrons are taken to have one mean free path λ, which isn't calculated. Correlations that make electrons heavier are left out."], "values": {"plasma_frequency_eV": 4.56, "rms_fermi_velocity_1e5_m_per_s": 6.6, "resistivity_times_mean_free_path_1e-16_ohm_m2": 16.7, "lowest_plasma_frequency_eV": 3.51, "highest_plasma_frequency_eV": 5.0, "resistivity_times_mean_free_path_along_best_axis_1e-16_ohm_m2": 13.8, "resistivity_times_mean_free_path_along_worst_axis_1e-16_ohm_m2": 28.3}, "structure": {"cell": {"a": 4.429, "c": 11.021}, "sites": [["La", "2g", 0, 0.5, 0.2584], ["Ag", "1a", 0, 0, 0], ["Ag", "2g", 0, 0.5, 0.6258], ["In", "1b", 0.5, 0.5, 0], ["Ga", "1c", 0.5, 0.5, 0.5], ["Ga", "1d", 0, 0, 0.5], ["Ga", "2g", 0, 0.5, 0.8543]], "relaxed_in": "r²SCAN", "starting_structure": "a calculated one from the Alexandria database"}, "ground_state": {"method": "r²SCAN", "program": "dft", "energy_above_hull_meV_per_atom": 42, "magnetic_order": "none"}, "notes_on_the_results": {"notes": ["The plasma frequency is 5.00 eV in the ab plane and 3.51 along c, with a root mean square of 4.56. On their own k-mesh, these sums have 0.40 states per eV and atom at the Fermi level.", "The resistivity times λ is 13.8 × 10⁻¹⁶ Ω m² in the ab plane and 28.3 along c, with a harmonic mean of 16.7."]}, "run_times": {"this_property": ["r²SCAN single point with band energies (10 atoms, 196 k-points, bands at 50 k-points): 27 s on 4 vCPUs (AMD EPYC).", "r²SCAN single point with band energies, 4 runs (10 atoms, 196 k-points): from 13 s (bands at 105 k-points) to 40 s (bands at 320 k-points) on 16 vCPUs (AMD EPYC), summing to 97 s.", "BoltzTraP2, band interpolation and Boltzmann transport, 3 runs (10 atoms, 5 bands): from 6 s (252 irreducible k-points) to 7 s (105 irreducible k-points) on 4 vCPUs (AMD EPYC), summing to 20 s.", "Together these used 29 vCPU-minutes."]}}